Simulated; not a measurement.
{"formula": "YB6", "space_group": "Pm-3m", "property": "the elastic constants, and the bulk, shear and Young's moduli", "method": {"name": "small strains, starting from the crystal as relaxed in RPBE", "program": "our DFT code", "run_in": "RPBE", "as_run": ["Our DFT code strained the relaxed crystal, in RPBE."], "in_general": "The cell is strained slightly along each independent direction, its atoms are relaxed, and the elastic constants are read from the stresses, in the ground state's own method and magnetic order. The moduli are Hill's means for a dense polycrystal at 0 K. They say how a perfect crystal gives at first, and nothing of when it yields or breaks. Our DFT code, VASP or ABINIT gives the forces and stresses, and our own scripts fit the constants to them. Outside our DFT code they also relax the atoms, and they correct VASP's stress for its cutoff."}, "notes": ["Our DFT code strained the relaxed crystal, in RPBE."], "caution": "Some of these results are doubtful; see the notes after them.", "values": {"bulk_modulus_in_GPa": 166, "shear_modulus_in_GPa": 74, "Young's_modulus_in_GPa": 194}, "structure": {"cell": {"a": 4.125}, "sites": [["Y", "1a", 0, 0, 0], ["B", "6f", 0.1989, 0.5, 0.5]], "relaxed_in": "RPBE", "starting_structure": "a calculated one from the Materials Project"}, "notes_on_the_results": {"notes": ["Elastic constants in GPa (atoms relaxed under strains of about 2%): C₁₁ = 440, C₁₂ = 29.1, C₄₄ = 31.3.", "A polycrystal, by Hill's mean: bulk modulus 166 GPa, shear modulus 74.2 GPa, Young's modulus 194 GPa, Poisson's ratio 0.31. The crystal is so anisotropic that the mean is only a rough guide, since Reuss's and Voigt's bounds put the shear modulus between 47.4 and 101 GPa."]}, "run_times": {"this_calculation": ["Our DFT code, RPBE relaxation in a fixed cell for the elastic constants, 2 runs (7 atoms, 16×16×16 k-mesh, 5 steps): 10 to 11 s each on 16 vCPUs (AMD EPYC)."]}}